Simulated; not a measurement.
{"formula": "Ce6PuMg2", "space_group": "C2/m", "property": "relaxed structure and formation energy", "method": {"name": "r²SCAN", "program": "dft", "known_error": "On compounds of Pa to Cm in our tests, with or without rVV10, it missed over 50 measured formation enthalpies by 0.07 to 0.08 eV per atom and 147 volumes by 2.2% on average. Its competing phases and elements may have used any of our builds."}, "notes": ["A learned potential took the relaxation's first steps, and DFT finished it. No distortion of lower symmetry was looked for, except any that an order of spins or orbitals brings, so the crystal may be unstable against one.", "In our tests the cohesive energies of Th to Cm missed by up to 1 eV per atom.", "The density takes Pu's mass number as 244.", "The states at the Fermi level are averaged over about 0.1 eV.", "A label such as Ce1 counts that element's sites, in the structure's order.", "r²SCAN leaves the 4f electron of trivalent Ce at the Fermi level, which can make an insulator a metal. A partly filled 4f shell has several states in r²SCAN, and a calculation can end in one that is up to 0.1 eV per atom above the lowest.", "Plutonium has no stable isotope, so this crystal is radioactive.", "DFT can miss strong correlation in the 5f bands of plutonium, so the real states at the Fermi level may be quite different.", "The moment on Ce is the spin alone, without the orbital moment, which opposes the spin and is usually larger."], "caution": "Some of these results are doubtful; see the notes after them.", "values": {"formation_energy_eV_per_atom": -0.076, "energy_above_hull_meV_per_atom": 0, "cohesive_energy_eV_per_atom": 3.46, "band_gap_eV": 0.0, "states_at_fermi_level_per_eV_per_atom": 1.29, "unenhanced_sommerfeld_coefficient_mJ_per_K2_per_mol_of_atoms": 3.03, "density_g_per_cm3": 7.49, "volume_Å3_per_atom": 27.92, "magnetic_order": "ferromagnetic", "kind_of_order_is_decided_in_this_method": false, "net_moment_μB_per_formula_unit": 3.79, "formation_energy_with_spin_orbit_eV_per_atom": -0.065, "band_gap_with_spin_orbit_eV": 0.0, "states_at_fermi_level_with_spin_orbit_per_eV_per_atom": 1.43, "dimensions_of_bonding": 3, "is_polar": false, "nearest_neighbours_Å": {"Ce–Pu": 2.45, "Mg–Mg": 3.23}, "neighbours": {"Ce1": "1 Pu at 2.45 Å, 9 Ce at 3.42 to 3.66 Å and 3 Mg at 3.55 Å", "Ce2": "1 Pu at 2.45 Å, 8 Ce at 3.42 to 3.66 Å and 4 Mg (1 at 3.52, 2 at 3.57 and 1 at 3.62 Å)", "Pu": "6 Ce at 2.45 Å [octahedron]", "Mg": "1 Mg at 3.23 Å and 11 Ce at 3.52 to 3.62 Å [cuboctahedron]"}, "lowest_mixture_of_other_formulas": [{"formula": "Ce8Pu", "space_group": "I4/mmm", "share_of_atoms": 0.652, "formation_energy_eV_per_atom": -0.012, "structure_is_from": "Alexandria"}, {"formula": "CeMg3", "space_group": "Fm-3m", "share_of_atoms": 0.296, "formation_energy_eV_per_atom": -0.096, "structure_is_from": "the Materials Project"}, {"formula": "CePu3", "space_group": "Pm-3m", "share_of_atoms": 0.051, "formation_energy_eV_per_atom": -0.036, "structure_is_by_analogy": true}], "energy_above_that_mixture_meV_per_atom": -37}, "structure": {"cell": {"a": 12.385, "b": 7.093, "c": 6.159, "beta": 111.75}, "sites": [["Ce", "4i", 0.1224, 0, 0.7649], ["Ce", "8j", 0.1261, 0.2462, 0.245], ["Pu", "2a", 0, 0, 0], ["Mg", "4i", 0.382, 0, 0.2701]], "relaxed_in": "r²SCAN", "before_relaxation": {"source": "a calculated one from the Alexandria database", "space_group": "C2/m", "cell": {"a": 12.369, "b": 7.111, "c": 6.092, "beta": 111.04}, "sites": [["Ce", "4i", 0.1261, 0, 0.7634], ["Ce", "8j", 0.1238, 0.2473, 0.2493], ["Pu", "2a", 0, 0, 0], ["Mg", "4i", 0.3795, 0, 0.2594]]}}, "notes_on_the_results": {"notes": ["The values with spin–orbit coupling rest on a further run, with no atom moved and the spins started along c. All the others leave it out. With Pa to Cm we haven't tested the coupling's effect on the formation energy against measurement, and it can differ much between functionals and between programs. The coupling's change in the states at the Fermi level is only rough, above all near a band's edge, since its tetrahedra aren't corrected for the bands' curvature.", "The hull is built from a list of measured and predicted phases of these elements, in the same method. Most of those were relaxed by a learned potential and then loosely by DFT, which in a few left the potential's cell as it was. Where a further search of such a phase's structure and magnetic order ended lower and lowers the hull, that result counts.", "The formation energy is relative to fcc Ce, distorted δ-Pu (not its usual form, antiferromagnetic in r²SCAN, unlike the real metal) and hcp Mg.", "Another structure of this formula, one built by analogy with a form of Ce₆PuCd₂, in space group Fm-3m, lies 1 meV per atom below the crystal, which counts as a tie, and its volume is about 2% larger.", "The magnetic order is undecided, since the lowest states are too close to rank with confidence. DFT often gives a metal weak moments that the real one lacks, so this one's may not be real."]}, "run_times": {"relaxation_and_ground_state": ["The learned potential PET-OMat, first guess at the structure, which DFT may not use (9 atoms): 11 s on 4 vCPUs (AMD EPYC).", "r²SCAN single point, 2 runs (9 atoms): 1.7 min (135 k-points, light settings) and 3.6 min (48 k-points, spin-polarised) on 4 vCPUs (Intel Xeon).", "r²SCAN single point, 23 runs (spin-polarised): from 25 s (9 atoms, 144 k-points, light settings) to 9.0 min (18 atoms, 72 k-points, light settings) on 16 vCPUs, summing to 82 min.", "r²SCAN relaxation, 2 runs (spin-polarised): 3.1 min (9 atoms, 162 k-points, 7 steps) and 23 min (18 atoms, 192 k-points, 6 steps) on 16 vCPUs (Intel Xeon).", "r²SCAN single point with band energies (9 atoms, 384 k-points, bands at 271 k-points, spin-polarised): 5.0 min on 16 vCPUs (Intel Xeon).", "r²SCAN single point with density of states (9 atoms, 80 k-points, 640-point k-mesh for the density of states, spin-polarised): 31 s on 16 vCPUs (AMD EPYC).", "r²SCAN+SOC single point with density of states (9 atoms, 80 k-points, 640-point k-mesh for the density of states): 4.0 min on 16 vCPUs (AMD EPYC).", "Together these used 32 vCPU-hours."]}}